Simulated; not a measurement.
{"formula": "Rb2SnO2S", "space_group": "Cmcm", "property": "band gap", "method": {"name": "HSE06, without phonons or spin–orbit coupling, but for the values that name the coupling", "program": "dft", "known_error": "In our tests on 150 semiconductors to which it gave 1 to 4 eV, HSE06 missed the measured gap by 0.3 eV on average, and was up to about 1 eV too narrow in ionic ones."}, "notes": ["The change that spin–orbit coupling makes to the gap is from HSE06 made self-consistent with it."], "structure": {"cell": {"a": 10.778, "b": 8.591, "c": 5.841}, "sites": [["Rb", "8g", 0.1762, 0.1664, 0.25], ["Sn", "4c", 0, 0.5665, 0.25], ["O", "8e", 0.3756, 0, 0], ["S", "4c", 0, 0.8427, 0.25]], "relaxed_in": "r²SCAN", "starting_structure": "a calculated one, made by putting other elements into a structure from the Materials Project or the Crystallography Open Database and relaxing it with the learned potential PET-OMat"}, "values": {"band_gap_eV": 3.44, "gap_type": "direct", "valence_top_at": "Γ", "conduction_bottom_at": "Γ", "least_direct_gap_eV": 3.44, "band_gap_with_spin_orbit_eV": 3.44, "least_direct_gap_with_spin_orbit_eV": 3.44}, "ground_state": {"method": "r²SCAN", "program": "dft", "energy_above_hull_meV_per_atom": 0, "band_gap_eV": 2.77, "band_gap_with_spin_orbit_eV": 2.77, "magnetic_order": "none"}, "run_times": {"this_property": ["HSE06 single point with band energies (12 atoms, 36 k-points, bands at 5 k-points): 16 s on 16 vCPUs (AMD EPYC).", "HSE06 single point (12 atoms, 3×3×3 k-mesh): 15 s on 16 vCPUs (Intel Xeon).", "HSE06+SOC single point (12 atoms, 3×3×3 k-mesh): 35 s on 16 vCPUs (AMD EPYC).", "Together these used 18 vCPU-minutes."]}}